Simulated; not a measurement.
{"formula": "Sr2Mn2O5", "space_group": "Pbam", "property": "effective masses", "method": {"name": "r²SCAN+U without spin–orbit coupling or phonons, as the bare bands' conductivity masses, averaged over each edge's carriers at 300 K", "program": "The DFT code and BoltzTraP2 26.3.1", "known_error": "We have no test on magnets, whose masses depend strongly on the functional and the U."}, "notes": ["A carrier's mass is the harmonic mean over directions.", "The distance to the next band is the least at one k-point, among the states within 0.1 eV of the edge.", "The moments are held in their order, which a real crystal may have lost at 300 K. Another order, even of nearly the same energy, can halve or double a heavy mass.", "These masses can depend strongly on the U, and with the same U two codes differed by a quarter in one of our tests. Real carriers in such a crystal may hop as small polarons, which are left out.", "The remaining notes are on the crystal's structure and ground state.", "In our tests on oxides, the gap in r²SCAN with a U missed measured ones by 0.5 eV on average, and was about as often too wide as too narrow.", "r²SCAN+U can choose the wrong magnetic order, or give one to a crystal that really has none."], "structure": {"cell": {"a": 5.518, "b": 10.771, "c": 3.816}, "sites": [["Sr", "4g", 0.2105, 0.1359, 0], ["Mn", "4h", 0.2369, 0.3793, 0.5], ["O", "2b", 0, 0, 0.5], ["O", "4g", 0.2111, 0.3961, 0], ["O", "4h", 0.0318, 0.7276, 0.5]], "relaxed_in": "r²SCAN+U (U = 1.7 eV on Mn)", "starting_structure": "a measured one from the Crystallography Open Database"}, "values": {"electron_mass_mₑ": 1.4, "electron_masses_by_direction_mₑ": {"along c": 0.59, "along b": 4.6, "along a": 5.0}, "electron_density_of_states_mass_mₑ": 3.3, "effective_density_of_conduction_states_at_300_K_per_cm3": 1.5e+20, "distance_to_the_next_conduction_band_of_its_spin_eV": 0.0, "hole_mass_mₑ": 2.8, "hole_masses_by_direction_mₑ": {"along b": 2.2, "along a": 3.0, "along c": 3.5}, "hole_density_of_states_mass_mₑ": 4.2, "effective_density_of_valence_states_at_300_K_per_cm3": 2.1e+20, "distance_to_the_next_valence_band_of_its_spin_eV": 0.03}, "ground_state": {"method": "r²SCAN+U", "program": "dft", "energy_above_hull_meV_per_atom": 0, "magnetic_order": "antiferromagnetic"}, "notes_on_the_results": {"notes": ["The magnetic cell is twice as large as the crystal's primitive cell. That folds the bands, so the next band can be the same one, brought from another wavevector."]}, "run_times": {"this_property": ["r²SCAN+U single point with band energies, 9 runs (36 atoms, 96 k-points, spin-polarised): from 21 s (bands at 2 k-points) to 4.8 min (bands at 163 k-points) on 16 vCPUs, summing to 28 min.", "BoltzTraP2, band interpolation and Boltzmann transport (36 atoms, 24 bands, 468 irreducible k-points): 17 s on 4 vCPUs (AMD EPYC).", "Together these used 7.6 vCPU-hours."]}}